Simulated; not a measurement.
{"formula": "PbCe4S8", "space_group": "C2/m", "property": "band gap", "method": {"name": "HSE06, without phonons or spin–orbit coupling", "program": "dft", "known_error": "We have no test on such magnets, and in our tests on 44 magnetic insulators of 3d metals HSE06 missed the measured gap by 0.7 eV on average."}, "notes": ["Whether the gap is direct is judged in the zone of the magnetic cell, which is twice as large as the crystal's primitive cell and folds its bands.", "Spin–orbit coupling, which is left out, may narrow or close this gap.", "In our tests on 186 insulators with lead, it took 0.3 eV off the gap in the median, and up to 1.4.", "HSE06 with spin–orbit coupling isn't set up here for magnets.", "The remaining notes are on the crystal's structure and ground state.", "r²SCAN leaves the 4f electron of trivalent Ce at the Fermi level, which can make an insulator a metal. A partly filled 4f shell has several states in r²SCAN, and a calculation can end in one that is up to 0.1 eV per atom above the lowest.", "r²SCAN+rVV10 can give a metal moments that are too large, or that the real one lacks, and can choose the wrong order."], "structure": {"cell": {"a": 13.113, "b": 8.307, "c": 9.531, "beta": 131.4}, "sites": [["Pb", "2a", 0, 0, 0], ["Ce", "4h", 0, 0.2559, 0.5], ["Ce", "4i", 0.2851, 0, 0.0019], ["S", "4i", 0.0017, 0, 0.6915], ["S", "4i", 0.461, 0, 0.6562], ["S", "8j", 0.2277, 0.2247, 0.1696]], "relaxed_in": "r²SCAN+rVV10", "starting_structure": "a calculated one from the Alexandria database"}, "values": {"band_gap_eV": 1.11, "gap_type": "indirect, but nearly direct", "least_direct_gap_eV": 1.13, "band_gap_with_spin_orbit_eV": null, "sizes_of_the_largest_moments_within_atomic_spheres_μB": {"Ce": 0.97}}, "ground_state": {"method": "r²SCAN+rVV10", "program": "dft", "energy_above_hull_meV_per_atom": 156, "band_gap_eV": 0.0, "band_gap_with_spin_orbit_eV": 0.0, "magnetic_order": "antiferromagnetic"}, "notes_on_the_results": {"notes": ["The structure was relaxed as a metal's, since r²SCAN+rVV10 leaves it no gap."]}, "run_times": {"this_property": ["HSE06 single point with band energies, 2 runs (26 atoms, 18 k-points, spin-polarised): 21 min (bands at 5 k-points) and 22 min (bands at 7 k-points) on 32 vCPUs (AMD EPYC)."]}}